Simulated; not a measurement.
{"material": "amorphous Si₄₆Ge₂₉Al₁₃B₁₂ oxide", "family": "silicate glasses and oxynitrides", "design": {"base": "Si", "second": "B", "second_percent": 12, "third": "Ge", "third_percent": 29, "fourth": "Al", "fourth_percent": 13, "nitrogen": 0}, "nominal_atomic_percent": {"Al": 4.52, "B": 4.17, "Ge": 10.09, "O": 65.22, "Si": 16.0}, "method": "One cell of this glass, which learned potentials quenched from the melt and DFT then relaxed. One cell's values scatter about the glass's. Springs kept the hot anions from pairing. So fast a quench leaves more disorder than a real glass has, and the composition may really crystallise or unmix. VASP then calculated the cells in r²SCAN+rVV10 at one k-point, without spin. A learned potential proposes how the ions follow a strain or a field, and directions in which it slides are pinned. That can leave one cell's modulus a fifth too high. The moduli are Voigt's averages, an upper bound. Neighbours are counted within 1.32 times the cation's usual distance to its three nearest anions, and their means are over the cations. The mean bond length averages each kind of bond's median. The formation energy is from the elements' crystals and molecules, with no correction. The electrons' responses are plain r²SCAN's. The spectrum is of independent electrons on a finer mesh, with the empty bands raised by HSE06's shift. Tauc's line is fitted where α is 30,000 to 100,000 per cm, and no gap is given where it ends well below the cells' lowest transitions. The index is at 633 nm, from ε∞ in a finite field, with that spectrum's dispersion.", "check_against_measurements": {"summary": "Against measurements on dense films and bulk glasses of oxides and oxynitrides, this method's mean error, and its root-mean-square error in a change, were: density 1% low and 5% (45 cases); Young's modulus 18% low and 21% (29 cases); index 1% high and 3% (34 cases); dielectric constant κ 3% low and 37% (76 cases); Tauc gap 13% low and 23% (31 cases, and 1 with no value). Over amorphous materials of all sorts, they were 1% high and 2% for 50 bond lengths, and 1% high and 13% for 53 coordination numbers. No formation energy or thermal conductivity was compared.", "properties": {"density": {"bar": "met", "least_change_taken_as_resolved": "12%"}, "Young's modulus": {"bar": "missed, with an error in a change of 21% (23% among films), against a bar of 11% and 64% for predicting no change", "least_change_taken_as_resolved": "26%"}, "refractive index": {"bar": "missed, with an error in a change of 4.1% among films, against a bar of 3.5% and 19% for predicting no change", "least_change_taken_as_resolved": "7%"}, "dielectric constant κ": {"bar": "missed, with an error in a change of 37% (45% among films), against a bar of 15% and 90% for predicting no change", "least_change_taken_as_resolved": "57%"}, "Tauc gap": {"bar": "missed, with an error in a change of 23%, against a bar of 9% and 39% for predicting no change", "least_change_taken_as_resolved": "26%"}, "mean bond length": {"bar": "missed, with an error in a change of 2.7% among films, against a bar of 2% and 22% for predicting no change", "least_change_taken_as_resolved": "4%"}, "mean coordination number": {"bar": "missed, with an error in a change of 13% (15% among films), against a bar of 10% and 69% for predicting no change", "least_change_taken_as_resolved": "17%"}}}, "atoms_in_the_cell": {"Al": 4, "B": 4, "Ge": 10, "O": 64, "Si": 16}, "density_g_per_cm3": 2.847, "youngs_modulus_gpa": 57.72, "mean_coordination": 3.882, "mean_bond_length_angstrom": 1.647, "formation_energy_ev_per_atom": -2.548, "static_dielectric_constant": 5.12, "refractive_index": 1.555, "tauc_gap_ev": 5.907, "bulk_modulus_gpa": 40.95, "shear_modulus_gpa": 22.813, "electronic_dielectric_constant": 2.386, "hse06_gap_between_levels_at_gamma_ev": 5.566, "failures": [], "structure_from_the_learned_potential": {"cubic_cell_side_angstrom": 11.183, "positions_angstrom": {"Al": [[8.594, 4.779, 2.855], [7.049, 1.518, 5.66], [7.473, 3.035, 1.185], [2.853, 10.845, 2.746]], "B": [[6.977, 0.443, 8.314], [2.247, 3.734, 7.276], [0.449, 4.603, 4.115], [10.601, 6.889, 9.822]], "Ge": [[4.842, 10.674, 9.723], [8.147, 4.874, 6.109], [10.775, 6.515, 6.109], [10.995, 1.376, 9.882], [3.965, 8.251, 8.098], [7.644, 8.721, 0.831], [6.216, 7.478, 6.187], [7.085, 3.051, 8.197], [4.16, 2.458, 8.908], [2.005, 5.826, 8.96]], "O": [[1.316, 1.719, 10.676], [0.337, 7.651, 2.524], [3.714, 2.558, 3.72], [3.992, 0.749, 8.869], [8.073, 1.109, 4.372], [2.111, 0.848, 1.803], [10.256, 2.987, 9.768], [5.642, 8.208, 7.647], [9.498, 10.178, 8.269], [9.85, 5.725, 9.978], [7.587, 3.137, 6.44], [2.561, 4.968, 10.357], [2.779, 6.932, 3.47], [9.727, 7.929, 6.086], [3.075, 0.112, 4.43], [9.331, 9.931, 4.288], [4.913, 11.026, 0.229], [5.419, 1.375, 5.223], [5.369, 6.595, 2.863], [4.759, 7.359, 5.241], [9.773, 5.211, 6.719], [4.093, 4.962, 4.524], [8.047, 9.528, 10.512], [3.938, 9.201, 9.567], [7.974, 4.925, 4.426], [6.36, 10.566, 8.891], [2.726, 3.348, 1.13], [10.019, 0.499, 6.056], [9.04, 7.441, 3.704], [1.659, 4.151, 3.719], [0.583, 9.938, 6.94], [0.762, 6.833, 9.6], [8.856, 3.033, 2.337], [7.285, 8.571, 5.348], [2.589, 3.373, 6.014], [6.674, 1.533, 1.328], [3.46, 6.632, 8.45], [0.307, 5.842, 4.661], [4.709, 5.258, 0.726], [4.539, 3.117, 10.477], [5.38, 3.24, 7.906], [10.45, 1.08, 3.484], [2.977, 8.957, 6.856], [10.538, 3.792, 3.898], [6.744, 7.176, 0.755], [9.689, 5.773, 1.961], [8.139, 3.771, 10.996], [4.784, 0.288, 2.724], [9.271, 8.4, 1.37], [10.268, 11.037, 10.551], [6.94, 5.974, 6.729], [2.423, 9.252, 2.393], [6.799, 9.975, 1.745], [0.108, 0.979, 8.223], [0.199, 2.674, 1.615], [2.631, 2.997, 8.345], [1.303, 8.719, 4.735], [7.257, 1.576, 9.124], [7.268, 0.501, 7.023], [8.188, 4.324, 8.583], [10.104, 8.172, 9.879], [0.941, 7.294, 6.905], [1.49, 4.848, 7.568], [6.969, 4.689, 1.918]], "Si": [[9.455, 0.339, 4.551], [4.229, 6.481, 3.999], [8.825, 8.517, 4.873], [9.199, 4.221, 9.903], [5.953, 5.947, 1.515], [1.703, 8.132, 3.265], [9.95, 7.305, 2.359], [9.526, 9.707, 9.839], [1.634, 2.137, 1.04], [10.355, 2.546, 2.824], [10.619, 10.965, 7.364], [5.895, 0.143, 1.482], [1.467, 8.755, 6.34], [3.021, 3.769, 4.501], [4.295, 1.114, 4.167], [3.627, 4.209, 0.096]]}}, "structure_relaxed_by_dft": {"cubic_cell_side_angstrom": 11.11, "positions_angstrom": {"Al": [[8.57, 4.727, 2.848], [6.996, 1.443, 5.637], [7.391, 3.032, 1.15], [2.851, 10.759, 2.72]], "B": [[6.91, 0.392, 8.287], [2.171, 3.715, 7.228], [0.449, 4.57, 4.057], [10.513, 6.911, 9.75]], "Ge": [[4.738, 10.577, 9.7], [8.12, 4.797, 6.1], [10.747, 6.428, 6.1], [10.979, 1.439, 9.8], [3.932, 8.173, 8.045], [7.613, 8.706, 0.826], [6.191, 7.414, 6.174], [7.031, 2.988, 8.151], [4.1, 2.442, 8.859], [1.956, 5.791, 8.902]], "O": [[1.392, 1.757, 10.573], [0.368, 7.571, 2.456], [3.713, 2.501, 3.73], [3.878, 0.734, 8.867], [7.974, 1.032, 4.307], [2.101, 0.848, 1.802], [10.236, 3.047, 9.68], [5.625, 8.127, 7.648], [9.44, 10.195, 8.205], [9.735, 5.761, 9.881], [7.545, 3.055, 6.393], [2.507, 4.953, 10.317], [2.789, 6.851, 3.414], [9.644, 7.803, 6.086], [2.989, 0.066, 4.425], [9.334, 9.839, 4.304], [4.832, 10.899, 0.287], [5.345, 1.276, 5.291], [5.396, 6.577, 2.882], [4.709, 7.302, 5.253], [9.773, 5.087, 6.679], [4.086, 4.905, 4.491], [8.002, 9.571, 10.464], [3.846, 9.094, 9.536], [7.928, 4.876, 4.41], [6.24, 10.462, 8.844], [2.75, 3.347, 1.164], [9.948, 0.595, 6.0], [9.015, 7.365, 3.674], [1.646, 4.078, 3.665], [0.557, 9.905, 6.823], [0.751, 6.834, 9.556], [8.782, 2.989, 2.278], [7.238, 8.505, 5.3], [2.528, 3.349, 5.975], [6.568, 1.547, 1.321], [3.425, 6.539, 8.341], [0.334, 5.803, 4.618], [4.679, 5.28, 0.727], [4.526, 3.138, 10.403], [5.328, 3.174, 7.829], [10.381, 1.06, 3.423], [2.972, 8.951, 6.818], [10.44, 3.788, 3.816], [6.713, 7.166, 0.726], [9.628, 5.72, 1.903], [8.06, 3.748, 10.876], [4.734, 0.246, 2.762], [9.239, 8.371, 1.355], [10.231, 11.049, 10.488], [6.913, 5.911, 6.709], [2.454, 9.169, 2.322], [6.781, 9.932, 1.784], [0.167, 1.026, 8.144], [0.196, 2.665, 1.548], [2.577, 3.011, 8.311], [1.315, 8.642, 4.667], [7.186, 1.529, 9.106], [7.25, 0.447, 7.006], [8.12, 4.3, 8.482], [10.035, 8.196, 9.809], [0.971, 7.266, 6.871], [1.387, 4.817, 7.519], [6.94, 4.673, 1.899]], "Si": [[9.393, 0.331, 4.504], [4.229, 6.429, 3.988], [8.789, 8.426, 4.857], [9.132, 4.243, 9.808], [5.939, 5.943, 1.508], [1.724, 8.056, 3.2], [9.907, 7.244, 2.315], [9.476, 9.731, 9.775], [1.659, 2.142, 1.028], [10.28, 2.518, 2.756], [10.565, 10.961, 7.288], [5.836, 0.139, 1.512], [1.473, 8.723, 6.27], [3.003, 3.723, 4.473], [4.236, 1.048, 4.213], [3.61, 4.221, 0.108]]}}, "run_times": ["melt and quench on the learned potential PET-MAD-S 1.6 (with VASP's single points, to correct its pressure), 6 runs (98 to 103 atoms): 5,359 to 7,446 s each on 4 vCPUs (AMD EPYC).", "r²SCAN+rVV10 relaxation in VASP, 6 runs (98 to 103 atoms): 645 to 4,842 s each on 16 vCPUs (AMD EPYC, Intel Xeon).", "r²SCAN response to a field in VASP, 4 runs (98 to 103 atoms): 2,000 to 2,400 s each on 16 vCPUs (AMD EPYC).", "r²SCAN+rVV10 force constants in VASP, 4 runs (98 to 103 atoms): 884 to 1,801 s each on 16 vCPUs (AMD EPYC, Intel Xeon).", "r²SCAN+rVV10 elastic constants in VASP, 5 runs (98 to 103 atoms): 1,724 to 3,140 s each on 16 vCPUs (AMD EPYC).", "HSE06 levels in VASP, 4 runs (98 to 103 atoms): 164 to 216 s each on 16 vCPUs (AMD EPYC, Intel Xeon).", "r²SCAN optical spectrum in VASP, 4 runs (98 to 103 atoms): 489 to 977 s each on 16 vCPUs (AMD EPYC).", "r²SCAN response to a field in VASP (again, by damped steps, as the Born charges had missed their sum rule), 2 runs (98 to 103 atoms): 3,155 to 5,095 s each on 16 vCPUs (AMD EPYC).", "r²SCAN+rVV10 elastic constants in VASP, with no result: 1,540 s on 16 vCPUs (AMD EPYC)."]}